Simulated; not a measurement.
{"formula": "Cd2Si2AsP3", "space_group": "C2", "property": "point defect", "of": {"defect": "C on As's site"}, "method": {"name": "r²SCAN supercell at one k-point, searched from several starting structures in PBEsol, corrected for its size, and set against HSE06's band edges", "program": "VASP 6.6.1, with our DFT code for the band edges and the permittivity, and pydefect 0.10.1 for the correction", "known_error": "Twenty-four acceptors' levels were 0.26 eV from measured ones on average, and mostly too deep; formation energies were 0.5 eV off for Schottky and Frenkel pairs, nearly all in halides, and a like calculation of neutral oxygen vacancies was 0.8 eV off."}, "notes": ["Charges from +1 to −1 were calculated, in a supercell of 48 atoms whose images lie 10.5 Å apart. There, at one mean-value k-point, away from Γ, VASP relaxed nine defect structures with PBEsol, and then, with r²SCAN, the best at each charge that the defect held. A relaxation stops, often at its first step in the second functional, once it is predicted to gain under 4 meV more in the first or 8 meV in the second, and that gain is counted. One that runs out of steps may have up to 50 meV left. The size correction (after Kumagai and Oba) uses a static permittivity of 12.1 to 12.8 by axis.", "Only the nearest neighbours are listed, so longer bonds may be left out.", "The remaining notes are on the crystal's structure and ground state.", "The gap in r²SCAN is typically 20 to 30% too narrow, by our tests."], "values": {"host_band_gap_eV": 1.91, "stable_charges": [0, -1], "transition_levels": [{"charges": "0/-1", "above_valence_band_eV": 0.03, "below_conduction_band_eV": 1.88, "kind": "shallow acceptor"}], "formation_energy_with_fermi_level_at_valence_band_top_eV": {"+1": 3.51, "0": 3.01, "-1": 3.04}, "formation_energy_with_fermi_level_in_mid_gap_eV": 2.08, "growth_for_these_energies": {"favours_the_defect": "most", "chemical_potentials_from_elements_at_0_K_eV": {"C": -0.23, "As": -0.11}, "in_equilibrium_with": ["solid CdSiAs₂ from the Materials Project", "solid Cd₃As₂ from the Materials Project", "solid CdAs₂ from the Materials Project", "solid SiC from the Materials Project"]}}, "structure": {"cell": {"a": 12.007, "b": 5.73, "c": 5.77, "beta": 118.15}, "sites": [["Cd", "4c", 0.1289, 0, 0.8713], ["Si", "4c", 0.1271, 0.4871, 0.3822], ["As", "2a", 0, 0.7016, 0], ["P", "2b", 0, 0.2861, 0.5], ["P", "4c", 0.2497, 0.2394, 0.2969]], "relaxed_in": "r²SCAN", "starting_structure": "a calculated one from the Open Quantum Materials Database"}, "ground_state": {"method": "r²SCAN", "program": "our DFT code", "energy_above_hull_meV_per_atom": 3, "magnetic_order": "none"}, "notes_on_the_results": {"notes": ["Aligned by the mean electrostatic potential, HSE06's valence-band top lies 0.27 eV below r²SCAN's, and its conduction-band bottom 0.10 eV above r²SCAN's, whose gap is 1.53 eV with the supercell's settings. Unless it is said below, a deep level stays put while those edges move, so its depth changes by that edge's shift.", "The level (0/−1) is shallow: no deeper state of its hole was found by a search that began in PBEsol, and a hydrogen-like model with a calculated band mass of 0.32 free-electron masses binds it by roughly 0.028 eV. No positive state was found to be stable in the gap (though the crossing (+1/−1) lies only 0.24 eV inside the valence band).", "At a charge of −1, it has 2 Si at 1.85 Å and 2 Cd at 2.33 Å, where As had 2 Si at 2.35 Å and 2 Cd at 2.64 Å.", "At a charge of +1 it or the atoms near it can rearrange, but the best such structure that was found misses being stable by 0.50 eV where it comes nearest: it has 2 Si at 1.81 to 1.86 Å and 2 Cd at 2.31 Å, where As had 2 Si at 2.35 Å and 2 Cd at 2.64 Å, and one P atom has moved 1.1 Å off its site, and two P have formed a bond of 2.27 Å.", "These energies put the crystal 3 meV per atom above its competing phases of other formulas, which is within the functional's error, so it is taken as level with them, which narrows the chemical potentials' range or fixes them."]}, "run_times": {"this_property": ["Our DFT code, r²SCAN single point (8 atoms, 60 k-points): 8 s on 4 vCPUs (AMD EPYC).", "Our DFT code, HSE06 single point with band energies (8 atoms, 60 k-points, bands at 5 k-points): 96 s on 16 vCPUs (AMD EPYC).", "Our DFT code, r²SCAN single point with band energies (8 atoms, 5×5×5 k-mesh, bands at 4 k-points): 11 s on 4 vCPUs (AMD EPYC).", "Our DFT code, r²SCAN DFPT Γ-point phonons, permittivity and Born charges with their ground state (8 atoms, 96 k-points, further k-points of its own for the field's response): 45 s on 16 vCPUs (AMD EPYC).", "pydefect, finite-size charge corrections, 8 runs: 2 s each on 4 vCPUs, summing to 16 s.", "Its runs, timed or not, include those on the perfect crystal, and any on an element, but not those behind its hull of competing phases."]}}